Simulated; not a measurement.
{"formula": "MnPtS4", "space_group": "C2/m", "property": "Bader charges", "method": {"name": "r²SCAN+rVV10, with Bader's analysis of the density", "program": "our DFT code", "known_error": "In our tests on over 100 crystals, our DFT code's and VASP's mean charges of an element differed by 0.01 e in the median, and by about 0.3 e at most, in perchlorates, where our DFT code's match a calculation with all the electrons."}, "notes": ["Sites are numbered by element in the order of the structure's list, and are given only where an element's atoms differ by 0.05 e or more.", "A Bader charge is not an oxidation state: in a salt it's usually smaller, and in an alloy it also counts how the atoms share the space.", "Our own script averages the atoms' charges, and gives any maximum of the density on a bond between two like atoms of a non-metal or metalloid to those atoms.", "The values leave out spin–orbit coupling.", "The remaining notes are on the crystal's structure and ground state.", "Without a U, the gap in r²SCAN+rVV10 of a compound with moments on an open d shell can be several times too narrow.", "r²SCAN+rVV10 can choose the wrong magnetic order, or give one to a crystal that really has none."], "values": {"mean_charges_e": {"Mn": 1.34, "Pt": 0.54, "S": -0.47}, "charges_of_unlike_sites_e": {"S1": -0.4, "S2": -0.54}, "mean_basin_volumes_Å3": {"Mn": 9.1, "Pt": 15.5, "S": 22.1}}, "structure": {"cell": {"a": 12.449, "b": 3.458, "c": 5.957, "beta": 118.3}, "sites": [["Mn", "2a", 0, 0, 0], ["Pt", "2d", 0, 0.5, 0.5], ["S", "4i", 0.117, 0, 0.4457], ["S", "4i", 0.3829, 0, 0.0453]], "relaxed_in": "r²SCAN+rVV10", "starting_structure": "a calculated one from the Alexandria database"}, "ground_state": {"method": "r²SCAN+rVV10", "program": "our DFT code", "energy_above_hull_meV_per_atom": 28, "magnetic_order": "antiferromagnetic"}, "run_times": {"this_property": ["Our DFT code, r²SCAN+rVV10 single point with Bader charges (12 atoms, 225 k-points, spin-polarised): 23 s on 16 vCPUs (AMD EPYC)."]}}